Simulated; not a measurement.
{"formula": "SrV2O6", "space_group": "C2/m", "property": "point defect", "of": {"defect": "Mo on V's site"}, "method": {"name": "HSE06 supercell at one k-point, with the atoms held where r²SCAN left them after a search in PBEsol, and corrected for its size", "program": "VASP 6.6.1, with our DFT code for the band gap and the permittivities, and pydefect 0.10.1 for the correction"}, "notes": ["Charges from +1 to −1 were calculated, in a supercell of 72 atoms whose images lie 9.8 Å apart. There, at one mean-value k-point, away from Γ, VASP relaxed eleven defect structures with PBEsol, and then, with r²SCAN, the best at each charge that the defect held. A relaxation stops, often at its first step in the second functional, once it is predicted to gain under 4 meV more in the first or 8 meV in the second, and that gain is counted. One that runs out of steps may have up to 50 meV left. The size correction (after Kumagai and Oba) uses a static permittivity of 9 to 32 by axis.", "Only the nearest neighbours are listed, so longer bonds may be left out.", "In such a compound of V, HSE06's gap may be too wide as well as too narrow, and the levels' depths err with it.", "The remaining notes are on the crystal's structure and ground state.", "In our tests on thirteen oxides of pentavalent V, the gap in r²SCAN was from 13% narrower than the measured one to 30% wider, and more often wider."], "caution": "Some of these results are doubtful; see the notes after them.", "structure": {"cell": {"a": 9.298, "b": 3.635, "c": 7.397, "beta": 109.35}, "sites": [["Sr", "2a", 0, 0, 0], ["V", "4i", 0.1858, 0, 0.6307], ["O", "4i", 0.0244, 0, 0.6794], ["O", "4i", 0.3019, 0, 0.4355], ["O", "4i", 0.3184, 0, 0.8488]], "relaxed_in": "r²SCAN", "starting_structure": "a calculated one from the Alexandria database"}, "values": {"host_band_gap_eV": 4.0, "stable_charges": [1, 0], "transition_levels": [{"charges": "+1/0", "above_valence_band_eV": 3.02, "below_conduction_band_eV": 0.98}]}, "ground_state": {"method": "r²SCAN", "program": "our DFT code", "energy_above_hull_meV_per_atom": 33, "magnetic_order": "none"}, "notes_on_the_results": {"notes": ["The perfect crystal gains by a distortion that a defect or a carrier set off in another calculation, so it is probably unstable at 0 K, and these numbers are for the undistorted form.", "VASP then ran HSE06 on two of the defect's structures and on the perfect cell, with the atoms held. Those are the states that were stable in r²SCAN or might become so, with any other spin that lay lowest in PBEsol but that neither of the two could hold, and the hybrid hasn't tested any other charge. The valence-band top is the perfect cell's highest level, moved by r²SCAN's step from its k-point to the true top, and the gap of 4.0 eV is HSE06's by our DFT code.", "As the Fermi level rises through the gap, the defect's charge goes from +1 to 0. (+1/0) lies 3.02 eV above the valence-band top and 0.98 eV below the conduction-band bottom. No negative state was found to be stable in the gap.", "Counting from the valence-band top, the study from r²SCAN's energies, in the same gap, has (+1/0) at 3.15 eV.", "At a charge of +1, it has 4 O at 1.74 to 1.89 Å, where V had 4 O at 1.66 to 1.90 Å. At a charge of 0, with one unpaired electron and 70% of the atoms' spin on one V, it has 5 O at 1.73 to 2.09 Å, where V had 4 O at 1.66 to 1.90 Å.", "At a charge of 0, HSE06 leaves a force of 2.1 eV/Å, net of any in the perfect cell, on an atom, so that state might gain up to some tenths of an eV by relaxing.", "Where Mo has a partly filled d or f shell, its levels are less sure, since its structures and spins come from semilocal functionals, and a hybrid too can misplace such a shell. At a charge of −1 the extra electrons spread widely from each of the search's usual starting structures that settled in PBEsol, whose conduction band lies too low. A DX centre isn't ruled out.", "The remaining notes are on the crystal's structure and ground state.", "The crystal lies 33 meV per atom above another structure of this formula, a measured one (COD 1540209) in space group Pnma."], "on_the_method": {"known_error": "Twenty donors' levels were 0.13 eV from measured ones on average, but the eight deeper than 0.1 eV were 0.3 off and the worst 1.2."}}, "run_times": {"this_property": ["Our DFT code, r²SCAN single point (9 atoms, 100 k-points): 10 s on 4 vCPUs (Intel Xeon).", "Our DFT code, HSE06 single point with band energies (9 atoms, 100 k-points, bands at 2 k-points): 44 s on 16 vCPUs (AMD EPYC).", "Our DFT code, r²SCAN single point with band energies (9 atoms, 192 k-points, bands at 4 k-points): 12 s on 4 vCPUs (Intel Xeon).", "Our DFT code, r²SCAN DFPT Γ-point phonons, permittivity and Born charges with their ground state (9 atoms, 120 k-points, further k-points of its own for the field's response): 17 s on 16 vCPUs (AMD EPYC).", "pydefect, finite-size charge corrections, 11 runs: 2 s each on 4 vCPUs (Intel Xeon), summing to 22 s.", "Its runs, timed or not, include those on the perfect crystal, and the semilocal search for the defect's structures."]}}